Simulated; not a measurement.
{"formula": "RbI", "space_group": "Fm-3m", "property": "the optical frequencies, with the atoms that move in each", "method": {"name": "lattice dynamics at Γ, starting from the crystal as relaxed in rev-vdW-DF2", "program": "VASP 6.6.1", "run_in": "rev-vdW-DF2", "as_run": ["VASP calculated the vibrations at Γ from displacements in rev-vdW-DF2, for the relaxed crystal."], "in_general": "The harmonic frequencies at the zone centre of the primitive cell are calculated in the ground state's own method and magnetic order, for a metal or an insulator. They leave out the longitudinal shift, anharmonicity and the rest of the zone, so they can't show that a crystal is stable. Against 15 or more crystals' measurements, r²SCAN's and HSE06's highest frequency was typically 2 or 3% off, more if soft. Our DFT code gives the force constants, or VASP the forces on displaced atoms, from which our own scripts take them. The scripts impose the crystal's symmetry and the acoustic sum rule, and find the modes."}, "notes": ["VASP calculated the vibrations at Γ from displacements in rev-vdW-DF2, for the relaxed crystal."], "values": {"lowest_optical_vibration_at_Γ_in_cm⁻¹": 79, "highest_vibration_at_Γ_without_the_longitudinal_shift_in_cm⁻¹": 79}, "structure": {"cell": {"a": 7.319}, "sites": [["Rb", "4a", 0, 0, 0], ["I", "4b", 0.5, 0.5, 0.5]], "relaxed_in": "rev-vdW-DF2", "starting_structure": "a measured one from the Crystallography Open Database"}, "notes_on_the_results": {"notes": ["Optical vibrations at Γ in cm⁻¹: 79 (×3). Its kinetic energy is 60% Rb and 40% I. In a polar crystal these are the transverse frequencies.", "Each element's frequency in cm⁻¹, if one of its atoms moved in every primitive cell, all in step, with the other atoms held, as a root mean square over sites and directions: Rb 61 and I 50. The root mean square of all the frequencies at Γ, with the three acoustic ones as zero, is 56 cm⁻¹."]}, "run_times": {"this_calculation": ["VASP, rev-vdW-DF2 forces in one displaced cell for Γ phonons, 2 runs (2 atoms, 5×5×5 k-mesh): 23 to 34 s each on 16 vCPUs."]}}